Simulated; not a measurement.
{"material": "amorphous W₅₀B₂₇Ta₁₅Si₈", "nominal_atomic_percent": {"B": 27.0, "Si": 8.0, "Ta": 15.0, "W": 50.0}, "how_its_cells_were_made": "The learned potential PET-MAD-S 1.6 cooled 6 melts of about 100 atoms (starting temperature 4500 K) at 120 K/ps, with its pressure corrected to DFT's, to 45% of their starting temperature, and then to 300 K in a few ps. VASP, in r²SCAN at one k-point, without spin, then relaxed each glass's atoms and volume at 0 K. So fast a quench leaves more disorder than a real glass has, and the composition may really crystallise or unmix.", "cell": "Number 2 of 6. One cell's values scatter about the glass's.", "atoms_in_the_cell": {"B": 27, "Si": 8, "Ta": 15, "W": 50}, "structure": {"method": "A learned potential's quench, relaxed in r²SCAN by VASP.", "cubic_cell_side_angstrom": 11.071, "positions_angstrom": {"B": [[7.33, 3.18, 1.01], [8.2, 3.25, 2.57], [6.01, 6.1, 11.04], [2.68, 9.01, 7.02], [9.6, 7.55, 10.1], [4.91, 10.05, 2.68], [5.74, 8.3, 8.21], [8.83, 1.91, 3.78], [10.71, 5.61, 3.0], [1.38, 10.79, 8.93], [3.13, 4.24, 2.46], [6.29, 7.49, 9.89], [4.16, 9.57, 4.31], [9.71, 4.4, 8.52], [8.19, 0.21, 3.53], [3.45, 8.8, 10.53], [2.46, 0.24, 1.58], [5.37, 0.62, 2.04], [0.22, 8.02, 10.46], [0.98, 9.21, 7.07], [7.76, 5.52, 6.27], [8.77, 10.17, 5.2], [8.63, 9.92, 7.01], [3.53, 2.19, 5.91], [2.53, 3.49, 0.82], [2.57, 3.64, 5.98], [6.33, 4.37, 6.33]], "Si": [[3.32, 5.78, 5.69], [0.25, 0.61, 1.33], [2.29, 5.78, 8.23], [0.51, 3.2, 9.29], [1.64, 0.09, 3.4], [0.15, 9.42, 2.22], [7.97, 6.46, 3.31], [10.05, 3.17, 5.45]], "Ta": [[8.87, 8.95, 3.25], [0.13, 5.72, 9.94], [4.85, 1.59, 9.12], [6.33, 10.44, 4.65], [4.32, 4.09, 7.47], [5.79, 1.95, 6.04], [8.27, 0.38, 8.84], [7.51, 8.02, 5.87], [6.22, 4.89, 2.29], [8.93, 1.32, 1.44], [7.44, 3.49, 7.99], [8.13, 5.67, 9.99], [2.1, 1.7, 7.88], [5.88, 8.02, 3.36], [9.89, 5.81, 5.08]], "W": [[9.18, 4.8, 1.37], [3.56, 10.3, 8.81], [6.24, 10.36, 7.36], [6.33, 6.16, 7.87], [6.96, 10.19, 1.7], [7.67, 7.65, 0.76], [4.24, 10.72, 0.48], [3.97, 0.9, 3.81], [7.72, 3.91, 4.66], [10.54, 9.21, 8.69], [8.33, 1.16, 5.96], [1.4, 9.88, 11.02], [0.16, 3.02, 0.57], [7.98, 8.42, 8.76], [2.28, 1.4, 10.75], [5.86, 3.98, 10.25], [4.52, 2.59, 1.33], [3.77, 11.03, 6.29], [10.03, 2.28, 7.7], [10.28, 7.2, 1.26], [1.37, 1.93, 5.24], [10.74, 0.82, 9.79], [2.91, 3.89, 9.78], [1.9, 2.37, 2.58], [0.88, 7.4, 3.54], [1.26, 7.05, 6.38], [4.24, 3.66, 4.26], [0.54, 4.37, 7.04], [8.93, 3.04, 10.22], [1.2, 5.15, 1.56], [2.84, 9.17, 2.43], [4.21, 6.69, 9.51], [1.92, 9.48, 5.03], [6.6, 1.9, 3.2], [1.96, 8.14, 8.91], [5.0, 7.95, 0.86], [3.97, 5.33, 0.68], [1.48, 4.79, 4.29], [6.21, 9.82, 10.06], [9.42, 6.47, 7.68], [5.72, 5.94, 5.01], [9.39, 9.71, 0.06], [10.42, 0.24, 3.92], [3.53, 6.39, 3.08], [6.65, 1.28, 0.01], [2.17, 7.32, 0.57], [10.49, 3.31, 3.09], [10.69, 11.02, 6.67], [10.28, 8.56, 5.7], [4.6, 8.31, 6.21]]}}, "density": {"method": "The volume that VASP's r²SCAN gave after the learned potential's quench.", "known_error": "Against 31 measured amorphous metals it was 3% high on average, and its root-mean-square error in a change was 9%.", "g_per_cm3": 15.2}, "resistivity": {"method": "Calculated by the Kubo–Greenwood formula, in r²SCAN without spin, by our plane-wave PAW DFT code, at 500 eV on a shifted 3×3×3 mesh. The formula's delta function is broadened to a half-width of 0.1 eV at 1/e of its height. The conductivity is averaged over the axes. The structure is VASP's relaxed one, with no thermal motion, so the temperature enters only by the Fermi function. Spin–orbit coupling, localisation beyond the cell, and a real sample's impurities, voids and surfaces are left out.", "known_error": "It narrowly missed our bar on 93 measured amorphous metals with under 40% of Mn, Fe and Co. It was about 10% low on average, and the root-mean-square error of the logarithm was 26% (32% among films), against 53% for one constant. By a split made afterwards, the 71 that are based on transition metals give 21% against 28%, with 83% of clearly different pairs in the right order, where our bar is 85%. All ten that measure over 300 µΩ cm came out at 0.4 to 0.7 of that. Only one of the 93 held nitrogen, and none was a boride or phosphide of an early transition metal.", "cautions": ["Some of these results are doubtful; see the notes after them."], "at_300_k_microohm_cm": 191.0, "at_other_broadenings_microohm_cm": {"0.05 eV": 212.0, "0.2 eV": 177.0, "0.4 eV": 164.0}, "notes_on_the_results": {"cautions": ["In this cell, the program found no broadening at which the conductivity is level at 300 K.", "Among the checked alloys that were calculated at 100 to 200 µΩ cm, one constant did as well as this method (22%), so a small difference from another such alloy may not be real."]}}, "density_of_states": {"method": "Our sums over the same levels, in r²SCAN without spin, by our plane-wave PAW DFT code, each broadened by exp(−x²/s²) with s = 0.15 eV, and counting both spins.", "known_error": "It wasn't checked against measurements. A measured Sommerfeld coefficient is larger than the bare one, by the electrons' coupling to vibrations and spins.", "at_the_fermi_level_per_ev_and_atom": 0.45}, "run_times": ["r²SCAN ground state and Kubo–Greenwood sums in our DFT code (100 atoms): 158 s on 16 vCPUs (AMD EPYC)."]}